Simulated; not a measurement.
{"material": "amorphous SiO₂/largely crystalline HfO₂ with an oxide layer of 75% Ga and 25% Nd", "family": "dipole layers between amorphous silica and largely crystalline hafnia", "design": {"dopant": "Ga", "codopant": "Nd", "share": 25}, "added_cations_1e14_per_cm2": {"Ga": 5.44, "Nd": 1.81}, "method": "Learned potentials made this structure. NEP89 quenched the two films, and PET-MAD relaxed them, and then, with every mass set to 25 u, melted the middle of the stack at 5000 K, held it at 3200 K for 4.5 ps, cooled it to 1400 K in 9 ps and then to 100 K, and relaxed it. r²SCAN in our DFT code at 500 eV (PAW, Γ point, dipole correction) then relaxed it for up to 12 steps, towards 0.12 eV/Å. Atoms tagged 0 stayed where the potentials put them, and those tagged 2 moved as one body. The undoped stacks' and crystalline oxides' values were calculated beforehand in our DFT code, with the same PAW files. A threshold shift is the vacuum step of a blank, which is the same stack with a layer of HfO₂, less this stack's. The learned potential is poor for open 4f shells, so it melted La in place of Nd, and only the DFT relaxation tells the two apart. There Nd is trivalent, with its 4f electrons held in the core, so their levels are left out of the gap.", "check_against_measurements": "This method missed its check: for six elements, differences between mean shifts were 0.32 V off, where 0.25 was allowed and predicting no change gives 0.44. That supports a large change's direction, and not its size. The other quantities are unchecked. No measured shift was compared for Ga. No measured shift was compared for Nd.", "limits": "There is no silicon channel, gate metal or fixed charge, and the layer was put at the interface by hand. The potentials have no explicit long-range electrostatics. PET-MAD's energies favour large dipoles more than r²SCAN's do, so it probably exaggerates differences between layers. The slab's free faces can set its gap. The melt's height is fixed by an assumed volume for each oxide, which the added thickness mostly repeats.", "note": "This is one small glass. Its step scatters from glass to glass by 0.6 to 1.2 V, depending on the layer, so only the mean of many is a prediction. A state's shares are as our DFT code divides it among the atoms, and another division would give other shares.", "caution": "Some of these results are doubtful; see the notes after them.", "zero_of_the_shifts": "The blank only adds HfO₂ to HfO₂, which should shift nothing, yet its vacuum step lies 0.26 ± 0.05 V from that of the stack with no layer, for an unknown cause. So the zero of these shifts is unsure by about that much, and those from the blank were mostly more negative than the measured ones. This layer's mean shift is negative from the blank and positive from the stack with no layer, so the calculation doesn't show which way it moves a threshold.", "threshold_shift_of_all_cells_V": {"mean": -0.177, "standard_error": 0.075, "cells": 128, "mean_from_the_stack_with_no_layer": 0.088}, "r2SCAN": {"vacuum_step_hafnia_less_silica_eV": -0.162, "slab_gap_eV": 2.973, "highest_filled_state_shares": {"O": 0.96, "Si": 0.0, "Hf": 0.04, "Ga": 0.0, "Nd": 0.0}, "lowest_empty_state_shares": {"O": 0.52, "Si": 0.47, "Hf": 0.0, "Ga": 0.01, "Nd": 0.0}, "threshold_shift_V": -1.782, "largest_force_left_eV_per_angstrom": 0.482, "dopants": {"Ga": {"effective_coordination_number": 4.1, "oxygen_bond_angstrom": 1.872, "share_of_its_oxygens_on_Si": 0.5, "share_of_its_oxygens_on_Hf": 0.62}, "Nd": {"effective_coordination_number": 6.05, "oxygen_bond_angstrom": 2.447, "share_of_its_oxygens_on_Si": 0.5, "share_of_its_oxygens_on_Hf": 0.58}}, "Si_O_Si_bridges": 37, "oxygens_on_one_Si": 21, "O_O_bonds": 0}, "structure_from_the_learned_potentials": {"cell_angstrom": [10.5, 10.5, 29.0], "elements": "O O O O O Si Si O Si Si Si Si O O O O O O Si O O O Si O Si Si O Si Si O O O O O O Si O O O O Si O O O O Si Si Si O O O Si Si Si O O O O O O O Si O O O Si O O Si Si O O Hf Hf O Hf Hf O Hf O O O O O Hf O O O O Hf O O Hf Hf Hf Hf Hf O Hf O O Hf Hf O O O O O O O O Hf O O Hf O Hf O O O O O Hf O O Hf O O O O O Hf O O O O Hf O Hf O O O Hf O O O Ga O Nd O O O O Ga O Ga O Ga Ga O O O Ga Nd", "tags": "11100010101011010011110001001100010111001110101101010011110111000111000021212112221112111112212111112221211122222222222121111112212221112112122211111111111111111111", "positions_angstrom": [[7.475, 2.2, 11.912], [1.035, 8.04, 9.583], [8.051, 10.263, 13.038], [3.056, 2.138, 5.417], [9.836, 2.84, 7.71], [6.588, 8.017, 8.667], [8.562, 5.838, 11.733], [6.633, 6.939, 7.462], [2.675, 8.226, 9.432], [5.746, 5.693, 6.974], [5.036, 7.02, 14.714], [9.728, 3.36, 6.156], [7.74, 0.18, 10.479], [2.909, 0.915, 16.414], [7.892, 8.933, 8.512], [0.866, 9.684, 14.984], [4.562, 0.267, 6.584], [6.863, 2.815, 7.65], [3.938, 0.604, 12.58], [1.923, 3.437, 11.06], [7.489, 4.736, 11.152], [6.278, 7.383, 10.112], [1.737, 2.535, 6.251], [1.404, 1.349, 7.327], [3.181, 6.99, 6.83], [0.402, 6.563, 9.95], [0.522, 5.616, 8.659], [4.098, 9.515, 7.451], [7.137, 0.636, 12.027], [4.325, 9.387, 17.94], [2.936, 9.624, 8.603], [5.341, 8.984, 8.34], [10.031, 4.957, 6.281], [0.712, 1.231, 12.257], [1.696, 6.51, 6.429], [1.636, 1.843, 11.09], [3.422, 8.116, 10.848], [8.846, 7.916, 15.159], [3.284, 7.019, 8.465], [5.412, 4.876, 8.336], [2.167, 1.046, 17.893], [0.694, 1.536, 9.768], [6.058, 8.118, 15.312], [1.871, 3.975, 7.019], [4.389, 4.092, 17.874], [6.883, 3.196, 6.055], [10.291, 2.608, 15.401], [2.446, 4.88, 11.597], [3.531, 8.483, 6.328], [2.191, 4.978, 13.208], [0.426, 2.668, 5.295], [2.75, 1.93, 15.168], [5.512, 3.273, 8.45], [0.095, 1.511, 8.282], [9.619, 5.124, 12.714], [9.374, 6.541, 10.463], [1.376, 6.041, 11.123], [7.749, 7.018, 12.484], [6.562, 4.777, 5.926], [3.9, 5.327, 11.09], [9.205, 1.953, 14.348], [8.404, 10.235, 9.164], [9.449, 0.382, 8.185], [4.343, 6.039, 6.25], [8.344, 2.953, 5.447], [6.53, 3.452, 11.408], [5.772, 2.952, 10.022], [5.539, 0.437, 12.181], [0.892, 5.282, 7.121], [4.426, 1.811, 6.208], [4.299, 2.592, 7.631], [5.72, 2.302, 5.36], [7.479, 1.852, 23.275], [9.093, 0.338, 18.016], [2.226, 0.708, 23.694], [0.412, 8.534, 19.313], [3.978, 1.858, 23.274], [5.733, 1.894, 19.798], [10.282, 0.222, 13.636], [2.223, 5.962, 23.702], [0.476, 3.111, 21.696], [9.226, 8.401, 23.644], [0.131, 4.155, 15.372], [3.284, 9.815, 13.183], [4.022, 3.109, 19.552], [5.731, 0.708, 23.698], [3.494, 7.11, 15.246], [7.172, 9.5, 18.022], [7.49, 6.901, 17.736], [7.534, 2.909, 19.516], [1.548, 2.548, 18.001], [0.474, 5.637, 21.888], [3.974, 7.112, 23.272], [5.756, 5.588, 18.377], [9.227, 9.769, 22.166], [5.084, 3.669, 14.532], [7.596, 8.171, 19.542], [5.708, 4.389, 20.05], [0.2, 8.214, 16.065], [9.351, 7.086, 19.632], [9.224, 5.96, 23.705], [0.475, 1.854, 23.275], [5.727, 9.773, 22.169], [7.504, 4.389, 18.126], [5.726, 5.964, 23.702], [5.904, 7.064, 19.78], [3.766, 1.707, 13.855], [2.254, 4.115, 20.05], [7.478, 0.386, 21.877], [5.725, 3.15, 23.649], [9.227, 3.146, 23.658], [2.225, 9.775, 22.166], [2.223, 8.403, 23.638], [0.475, 8.363, 21.685], [7.477, 7.109, 23.274], [0.475, 0.39, 21.88], [9.226, 4.519, 22.183], [7.485, 3.109, 21.696], [5.722, 8.404, 23.644], [3.489, 1.189, 18.89], [3.977, 8.364, 21.686], [3.24, 3.443, 15.474], [4.072, 8.212, 19.467], [9.104, 4.349, 20.102], [7.272, 1.49, 17.862], [5.566, 0.299, 18.527], [9.59, 2.076, 16.76], [7.481, 8.358, 21.688], [3.975, 5.636, 21.889], [10.232, 8.901, 12.761], [3.979, 0.39, 21.882], [5.726, 4.524, 22.18], [2.228, 3.149, 23.65], [1.147, 1.839, 14.828], [9.362, 1.919, 19.4], [0.133, 4.903, 18.117], [0.474, 7.111, 23.272], [2.256, 9.016, 20.014], [0.387, 3.409, 19.448], [9.225, 0.703, 23.696], [9.181, 9.7, 19.947], [7.478, 5.636, 21.888], [2.223, 4.522, 22.178], [3.978, 3.112, 21.692], [0.906, 0.037, 18.2], [0.848, 6.684, 14.938], [7.502, 8.46, 16.386], [1.23, 7.526, 17.718], [2.328, 7.864, 13.273], [5.735, 9.592, 20.095], [5.495, 3.692, 12.613], [6.374, 2.496, 15.3], [5.514, 5.486, 15.15], [7.817, 1.599, 15.804], [4.828, 7.169, 13.068], [4.863, 6.922, 11.221], [9.586, 8.853, 17.63], [0.453, 5.19, 13.909], [8.584, 8.322, 13.357], [3.12, 1.163, 11.264], [3.913, 6.582, 18.296], [8.361, 10.368, 15.966], [8.964, 5.59, 18.547], [2.352, 5.488, 16.913]]}, "structure_after_r2SCAN": {"cell_angstrom": [10.5, 10.5, 29.0], "elements": "O O O O O Si Si O Si Si Si Si O O O O O O Si O O O Si O Si Si O Si Si O O O O O O Si O O O O Si O O O O Si Si Si O O O Si Si Si O O O O O O O Si O O O Si O O Si Si O O Hf Hf O Hf Hf O Hf O O O O O Hf O O O O Hf O O Hf Hf Hf Hf Hf O Hf O O Hf Hf O O O O O O O O Hf O O Hf O Hf O O O O O Hf O O Hf O O O O O Hf O O O O Hf O Hf O O O Hf O O O Ga O Nd O O O O Ga O Ga O Ga Ga O O O Ga Nd", "tags": "11100010101011010011110001001100010111001110101101010011110111000111000021212112221112111112212111112221211122222222222121111112212221112112122211111111111111111111", "positions_angstrom": [[7.507, 2.314, 11.855], [1.024, 8.084, 9.504], [7.933, 10.392, 13.007], [3.056, 2.138, 5.417], [9.836, 2.84, 7.71], [6.588, 8.017, 8.667], [8.568, 5.922, 11.646], [6.633, 6.939, 7.462], [2.662, 8.235, 9.414], [5.746, 5.693, 6.974], [5.109, 7.102, 14.586], [9.728, 3.36, 6.156], [7.705, 0.246, 10.421], [3.12, 1.048, 16.152], [7.892, 8.933, 8.512], [1.041, 9.784, 14.75], [4.562, 0.267, 6.584], [6.863, 2.815, 7.65], [3.955, 0.728, 12.463], [1.867, 3.51, 10.974], [7.531, 4.823, 11.006], [6.291, 7.387, 10.102], [1.737, 2.535, 6.251], [1.404, 1.349, 7.327], [3.181, 6.99, 6.83], [0.391, 6.624, 9.904], [0.522, 5.616, 8.659], [4.098, 9.515, 7.451], [7.111, 0.762, 11.934], [4.566, 9.512, 17.615], [2.936, 9.624, 8.603], [5.341, 8.984, 8.34], [10.031, 4.957, 6.281], [0.61, 1.402, 12.271], [1.696, 6.51, 6.429], [1.553, 1.917, 11.094], [3.411, 8.125, 10.828], [8.941, 8.112, 14.969], [3.284, 7.019, 8.465], [5.412, 4.876, 8.336], [2.413, 1.186, 17.634], [0.647, 1.546, 9.766], [6.148, 8.237, 15.058], [1.871, 3.975, 7.019], [4.594, 4.229, 17.559], [6.883, 3.196, 6.055], [10.465, 2.912, 15.26], [2.459, 4.932, 11.48], [3.531, 8.483, 6.328], [2.291, 5.082, 13.084], [0.426, 2.668, 5.295], [2.849, 2.115, 14.971], [5.512, 3.273, 8.45], [0.095, 1.511, 8.282], [9.64, 5.185, 12.586], [9.363, 6.663, 10.388], [1.377, 6.121, 11.068], [7.762, 7.079, 12.43], [6.562, 4.777, 5.926], [3.895, 5.328, 10.894], [9.301, 2.411, 14.221], [8.39, 10.25, 9.146], [9.449, 0.382, 8.185], [4.343, 6.039, 6.25], [8.344, 2.953, 5.447], [6.577, 3.56, 11.347], [5.769, 2.983, 10.02], [5.511, 0.614, 11.954], [0.892, 5.282, 7.121], [4.426, 1.811, 6.208], [4.299, 2.592, 7.631], [5.72, 2.302, 5.36], [7.719, 2.034, 22.951], [9.408, 0.54, 17.716], [2.466, 0.89, 23.37], [0.633, 8.673, 19.044], [4.218, 2.041, 22.951], [5.965, 2.054, 19.441], [10.191, 0.347, 13.687], [2.463, 6.144, 23.378], [0.715, 3.294, 21.372], [9.466, 8.584, 23.32], [0.382, 4.439, 15.245], [3.462, 9.928, 13.162], [4.237, 3.254, 19.242], [5.97, 0.89, 23.374], [3.576, 7.211, 15.125], [7.384, 9.646, 17.578], [7.722, 7.004, 17.452], [7.764, 3.059, 19.222], [1.846, 2.702, 17.78], [0.713, 5.819, 21.564], [4.213, 7.294, 22.948], [5.956, 5.728, 18.061], [9.466, 9.951, 21.842], [5.196, 3.814, 14.469], [7.833, 8.373, 19.221], [5.919, 4.546, 19.724], [0.34, 8.354, 15.835], [9.546, 7.236, 19.35], [9.463, 6.142, 23.381], [0.715, 2.037, 22.951], [5.967, 9.955, 21.845], [7.732, 4.531, 17.826], [5.965, 6.146, 23.378], [6.145, 7.241, 19.43], [3.83, 1.909, 13.652], [2.491, 4.307, 19.736], [7.718, 0.569, 21.553], [5.965, 3.332, 23.325], [9.467, 3.328, 23.334], [2.465, 9.958, 21.842], [2.462, 8.585, 23.314], [0.715, 8.545, 21.361], [7.716, 7.291, 22.95], [0.715, 0.572, 21.556], [9.465, 4.701, 21.859], [7.725, 3.292, 21.372], [5.962, 8.586, 23.32], [3.739, 1.296, 18.618], [4.216, 8.546, 21.362], [3.332, 3.625, 15.308], [4.304, 8.371, 19.157], [9.332, 4.509, 19.788], [7.541, 1.634, 17.546], [5.789, 0.453, 18.175], [9.878, 2.401, 16.664], [7.72, 8.541, 21.364], [4.215, 5.818, 21.565], [10.154, 9.174, 12.583], [4.219, 0.572, 21.558], [5.966, 4.706, 21.856], [2.468, 3.331, 23.326], [1.249, 2.027, 14.711], [9.584, 2.061, 19.183], [0.4, 5.08, 17.873], [0.714, 7.293, 22.948], [2.492, 9.184, 19.69], [0.62, 3.548, 19.169], [9.464, 0.885, 23.372], [9.39, 9.876, 19.648], [7.718, 5.818, 21.564], [2.463, 4.704, 21.854], [4.218, 3.294, 21.369], [1.129, 0.207, 17.926], [0.918, 6.912, 14.6], [7.578, 8.418, 16.166], [1.415, 7.66, 17.446], [2.47, 8.006, 13.173], [6.016, 9.772, 19.746], [5.591, 3.924, 12.555], [6.429, 2.527, 15.126], [5.651, 5.632, 15.156], [8.035, 1.891, 15.617], [4.844, 7.149, 12.957], [4.858, 6.888, 11.134], [9.784, 9.02, 17.412], [0.538, 5.364, 13.692], [8.567, 8.485, 13.173], [3.02, 1.2, 11.204], [4.104, 6.705, 18.058], [8.918, 10.734, 15.578], [9.201, 5.728, 18.264], [2.515, 5.616, 16.734]]}, "notes_on_the_results": {"known_limit": "Where our DFT code holds a lanthanide's 4f shell in the core, it uses pslibrary's PAW files with an added f projector. That projector was set by agreement with VASP, so a repeat in VASP isn't wholly independent. "}, "run_times": ["melt and quench of 2 cells with the learned potential PET-MAD, 64 runs (164 atoms): 2,640 to 5,559 s each on 4 vCPUs (AMD EPYC, Intel Xeon).", "r²SCAN relaxation in our DFT code, 128 runs (164 atoms): 117 to 1,167 s each on 16 vCPUs (AMD EPYC, Intel Xeon).", "HSE06 single point in our DFT code, 4 runs (164 atoms): 481 to 775 s each on 16 vCPUs (AMD EPYC, Intel Xeon)."]}